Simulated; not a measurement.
{"formula": "Li3GaF6", "space_group": "Pna2_1", "property": "band gap under pressure", "method": {"name": "r²SCAN, from cells of slightly less and more volume with the shape and atoms relaxed, at 0 K", "program": "dft", "known_error": "In our tests of r²SCAN on nine mostly stiff crystals without moments, the gap's dE/d ln V was on average 1.0 eV from the measured one and its dE/dP 7 meV per GPa, though a soft crystal's error per GPa can be many times that."}, "notes": ["The remaining notes are on the crystal's structure and ground state.", "The gap of a halide in r²SCAN is typically 25 to 35% too narrow, by our tests."], "values": {"gap_slope_with_pressure_meV_per_GPa": 68.9, "gap_slope_with_log_volume_eV": -4.33, "least_direct_gap_slope_with_log_volume_eV": -4.33, "hydrostatic_bulk_modulus_GPa": 62.8}, "structure": {"cell": {"a": 9.508, "b": 8.342, "c": 4.947}, "sites": [["Li", "4a", 0.1031, 0.0501, 0], ["Li", "4a", 0.1249, 0.6405, 0.4899], ["Li", "4a", 0.1478, 0.4495, 0.9952], ["Ga", "4a", 0.1288, 0.2593, 0.4968], ["F", "4a", 0.0108, 0.4159, 0.6705], ["F", "4a", 0.0231, 0.2556, 0.1734], ["F", "4a", 0.0237, 0.0937, 0.6518], ["F", "4a", 0.2285, 0.4381, 0.3517], ["F", "4a", 0.2399, 0.2664, 0.8118], ["F", "4a", 0.2491, 0.112, 0.3167]], "relaxed_in": "r²SCAN", "starting_structure": "a calculated one from the Materials Cloud three-dimensional crystals database, as copied in the data set Massive Atomic Diversity"}, "ground_state": {"method": "r²SCAN", "program": "dft", "energy_above_hull_meV_per_atom": 0, "band_gap_eV": 7.8, "magnetic_order": "none"}, "notes_on_the_results": {"notes": ["With 2% less and more volume (steps of 0.02 in ln V), and the shape and atoms relaxed, the pressure changes by +1.31 and −1.20 GPa, which is a bulk modulus of 62.8 GPa. Each 1% of volume changes a by 0.47%, b by 0.27% and c by 0.26%.", "The r²SCAN gap changes by +87 meV when squeezed and by −86 meV when stretched, so dE/d ln V is −4.33 eV and dE/dP is 68.9 meV per GPa.", "The gap stays direct, so the least direct gap has nearly the same slope."]}, "run_times": {"this_property": ["r²SCAN relaxation in a fixed cell, 8 runs (40 atoms, 108 k-points): from 23 s (1 step) to 47 s (4 steps) on 16 vCPUs (AMD EPYC), summing to 4.6 min.", "r²SCAN single point with band energies, 3 runs (40 atoms, 24 k-points, bands at 52 k-points): 20 to 22 s each on 16 vCPUs (AMD EPYC), summing to 62 s.", "Together these used 90 vCPU-minutes."]}}